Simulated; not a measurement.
{"formula": "CaZrTeO6", "space_group": "P-31c", "property": "spin–orbit splittings at the band edges", "method": {"name": "r²SCAN with spin–orbit coupling", "program": "dft", "known_error": "In our tests on 11 semiconductors with no atom heavier than tellurium, r²SCAN's split-off energies were typically 5% under the measured ones (in Carrier and Wei, arXiv:cond-mat/0403409), while its gaps are usually too narrow, and its spin splittings have had only one test against measurement (Sakano et al., arXiv:1205.3005)."}, "notes": ["The bands, and so the gap, were made self-consistent with spin–orbit coupling, with no atom moved.", "The crystal has an inversion, which with time reversal keeps every level twofold, so no band's spins are split.", "The remaining notes are on the crystal's structure and ground state.", "The crystal lies 43 meV per atom above another structure of this formula, one from our own calculations in space group Pna2_1.", "The gap in r²SCAN is typically 20 to 30% too narrow, by our tests."], "values": {"r²SCAN_gap_without_the_coupling_eV": 3.83, "r²SCAN_gap_with_the_coupling_eV": 3.84, "valence_top_at": "M", "conduction_bottom_at": "Γ", "valence_spin_splitting_meV": 0, "valence_spin_splitting_coefficient_α_eV_Å": 0, "conduction_spin_splitting_meV": 0, "conduction_spin_splitting_coefficient_α_eV_Å": 0}, "structure": {"cell": {"a": 5.378, "c": 9.818}, "sites": [["Ca", "2b", 0, 0, 0], ["Zr", "2c", "1/3", "2/3", 0.25], ["Te", "2d", "2/3", "1/3", 0.25], ["O", "12i", 0.0247, 0.3799, 0.6407]], "relaxed_in": "r²SCAN", "starting_structure": "a calculated one from the Alexandria database"}, "ground_state": {"method": "r²SCAN", "program": "dft", "energy_above_hull_meV_per_atom": 43, "magnetic_order": "none"}, "notes_on_the_results": {"notes": ["Without the coupling, neither edge is a threefold level that lies clear of the other bands, so no split-off energy is given."]}, "run_times": {"this_property": ["r²SCAN+SOC single point with band energies (18 atoms, 48 k-points, with a search for the band edges over many further k-points): 13 s on 16 vCPUs (AMD EPYC)."]}}